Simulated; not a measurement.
{"title": "Selective deposition: binding and first reactions of MoOF₄ [tetrafluorooxomolybdenum] on Si(100)-(2×1), with one H on each dimer atom", "notation": "A star marks what is bound to the surface. ·H marks a molecule or ligand that has taken up a hydrogen.", "series": [{"series": "Selective deposition: MoOF₄ [tetrafluorooxomolybdenum] on each surface", "what_changes": "the surface"}, {"series": "Selective deposition: each precursor on Si(100)-(2×1), with one H on each dimer atom", "what_changes": "the precursor"}], "method": {"slab": "The slab was cut from the bulk crystal, with 7 atomic layers and an H-capped back. The lowest 2 layers and their H are held. For this record DFT relaxed all but the 32 held atoms of the slab's 80 (Si₅₆H₂₄), in a periodic cell of 10.87 by 10.87 Å at 90° (1.18 nm²) that is 27.5 Å high.", "dft": "Plane-wave PAW DFT, with a cutoff of 570 eV (around which the plane waves fade out), a 2×2 mesh of k-points shifted from Γ by 0.5 and 0.5 of a step, Gaussian smearing of 0.01 eV and a dipole correction. Each gas is one molecule in a box, at the same cutoff. Structures were converged on r²SCAN+rVV10's own forces, to 0.03 eV/Å unless a doubt says otherwise, by our optimiser, in which a learned potential only chooses the next point. Each energy is then a single point with a search for lower electronic states, magnetic ones included. The values in HSE06-D3(BJ), optB88-vdW and rev-vdW-DF2 are such single points on r²SCAN+rVV10's structures, and not those methods' own minima or saddles. ωB97M-V was run only where r²SCAN+rVV10 gives the slab a gap of over 1.2 eV in all the states concerned.", "search_for_poses": "Poses of the whole molecule were proposed by the learned potential PET-MAD-S 1.6.0 and another learned potential, from 208 starts and by brief heating. DFT relaxed 6 of the lowest. The bound state is the lowest that stayed whole, of those and of the reactions' own starts, and a lower one may exist.", "search_for_reactions": "The sorts of reaction were chosen by rule, from the molecule's groups and the face's sites. Each was searched with the potential PET-MAD (PET-MAD-S 1.6, learned from r²SCAN without spin), with D3(BJ) added, from many docked starts at a few sites of each kind and from the lowest poses, by climbing from half-made bonds and by driving them. A second search with a learned potential proposed further paths. DFT followed the likeliest paths of the likeliest sorts, going by their tops and by how firmly their products are held. A product is its own path's, and a lower one may lie at another site. A saddle has a negative curvature in DFT, and was followed down on both sides. No barrier was searched for between the gas, the bound state and a path's own start. A lower path, or another reaction altogether, may exist.", "warnings": "The optimiser's points go through the program's interface for dynamics, which can warn of a trajectory's energy whenever the search jumps to an unrelated structure. A real change of electronic state at a given structure shows against its single point, and is then listed as a doubt.", "states": "All of these are r²SCAN+rVV10's, unless a key names another method. An atom's number is its place in the cell, and a bonded neighbour is any atom within about 1.3 times the sum of the covalent radii, which at a saddle can be a mere contact. Energies count from the surface before the step, with any arriving gas far away. An imaginary wavenumber is from DFT's curvature along a direction that the optimiser's model gave, so its size is a lower limit. Bader's charges are left out where their basins were doubtful, and on a slab with covalent bonds between like atoms, where their signs can mislead. Löwdin's are on another scale, and are too positive by the electrons that their orbitals miss, as their mean shows. Atoms' moments are Hirshfeld's. A slab's gap and edges are those of the whole thin slab at its k-points, surface states and underside included, so they aren't the material's own. Those points omit Γ, so they can overstate even the slab's gap, and serve only to compare states. Where a molecule has no bound empty level, its LUMO is a state of its box. The dipole is the whole cell's, and is positive where its positive end is on top. Lists of vibrations hold the other atoms still, and so can give a smaller imaginary one. Positions are those of the molecule and the atoms that hold it, with the vacuum along +z."}, "known_errors": ["This method's transition states missed our check against measurements: r²SCAN+rVV10 put 18 of 19, mostly of small molecules on silicon and metals, lower against the gas than experiments do, and was off by 0.38 eV on average (76% of their mean size, or 3.7 decades in a rate at 250 °C), and rev-vdW-DF2 by 0.30 eV (59%). A second check judged r²SCAN+rVV10's mean errors by pass marks that we fixed beforehand. Its measurements are mostly of small molecules, and its desorptions mostly of weakly bound ones, near 200 K. The 55 free-energy barriers to desorption from metals were 22% off, mostly too high, which passes, but is no better than guessing one value for all (rev-vdW-DF2 was 30% off, mostly too low, and misses). Without Au and Ag r²SCAN+rVV10's error is 32%, which would miss. The 31 on bare oxides and graphite were 18% off, which passes (rev-vdW-DF2 was 29% off, and misses). The 20 prefactors of desorption were 1.5 decades off, mostly too high, which only just passes, but is no better than guessing one value for all. The 16 free-energy barriers to a first reaction on metals were 26% off, mostly too low, which misses (rev-vdW-DF2 was 26% off, mostly too low, and misses). The 14 free-energy barriers to a layer's decomposition on metals were 51% off, mostly too high, which misses, and is no better than guessing one value for all (rev-vdW-DF2 was 50% off, and misses). The worst was four times too high, in a perfect layer that left its fragments no free site, and 3 more layers gave no value. The 10 chances that a precursor reacts at a collision were 4.2 decades off, too high in 8, which misses, and is no better than guessing one value for all (rev-vdW-DF2 was 4.0 decades off, too high in 8, and misses). About half of those references are our estimates from the dose that saturates a face, whereas the calculation is for its best site. The 12 chances that H₂ or CH₄ reacts at a collision with a metal were 1.6 decades off, too high in 12, which passes (rev-vdW-DF2 was 1.0 decades off, too high in 10, and passes). The 43 full layers' densities were 27% off, which misses. On metals the outcome was right for 42 of 43 molecules that react on heating, and 18 of 27 that leave whole, which misses. Another 5 of its slowest cases hadn't ended. No rate was checked for a precursor of Mo, Ru or Hf, on a native oxide, or for any precursor on a layer.", "In r²SCAN+rVV10, 39 bound states moved by 0.02 eV on average (1% of the binding), and by 0.2 eV at most. The tops of 34 fastest reactions moved by 0.11 eV (11% of the barrier): four were lower by 0.1 to 0.5 eV, and three were higher, the worst by 0.8 and 1.2 eV. Once a slower reaction's top fell by 0.5 eV, which made it the fastest. Both searches share their potentials and their rules for sites, so they can miss the same path.", "Outside the rates, energies are electronic ones, extrapolated to no smearing, with no zero-point, thermal or entropy terms and no spin–orbit coupling. They hold for this slab and coverage, and the slab's size wasn't varied for this case.", "The face is one ideal slab, without steps, defects or impurities other than any that its description names, and it carries one such molecule in each cell.", "These are calculated steps on ideal slabs, and no forecast of whether or where a film grows, even where the methods agree. A rule that we built on such steps called 22 of 50 published cases of selective deposition rightly (44%), where always saying “no selectivity” gets 25.", "Our H-terminated Si(100) is taken to keep all its H, but a dimer's loss of H₂ costs only 2.2 eV on average in r²SCAN+rVV10. So a hot face has some bare dimers, whose reactions are left out, and can outweigh those that are given."], "doubts": ["This is the flat monohydride, whereas a wafer that was last cleaned in HF is rougher and richer in H.", "Some of these results are doubtful; see the notes after them."], "binding": {"value": {"quantity": "adsorption energy, which is negative where it binds. With its sign turned it's the barrier to desorption, if none lies in the way of adsorption", "eV": {"r²SCAN+rVV10": -0.49, "HSE06-D3(BJ)": -0.55, "optB88-vdW": -0.55, "rev-vdW-DF2": -0.4}, "agreement": "The slab's 4 methods with dispersion agree on the sign, and span 0.15 eV, or 31% of r²SCAN+rVV10's value."}, "relaxed_poses_above_the_lowest_in_r²SCAN+rVV10_eV": "0.00, 0.00, 0.00, 0.00, 0.09 (it reacted), 0.30 (it reacted). These are the relaxations' own energies, before any search for a lower magnetic state.", "held_by": "no bond or hydrogen bond, going by distances", "shortest_distances_Å": {"its Mo to the face's H": 2.26}, "states": {"the surface alone": {"bonded_neighbours_Å": {"Si53": "H77 1.49, Si44 2.36, Si45 2.36, Si50 2.41", "H77": "Si53 1.49"}, "loewdin_charges_e": {"Si53": 0.15, "H77": -0.04, "mean of all atoms": 0.04}, "gap_eV": {"r²SCAN+rVV10": 1.69, "HSE06-D3(BJ)": 2.12}, "band_edges_from_the_vacuum_eV": {"r²SCAN+rVV10": {"highest_filled": -5.24, "lowest_empty": -3.56}, "HSE06-D3(BJ)": {"highest_filled": -5.49, "lowest_empty": -3.37}}, "dipole_e_Å": 0.04}, "the free molecule": {"bonded_neighbours_Å": {"Mo81": "O82 1.65, F85 1.84, F83 1.84, F84 1.84, F86 1.84"}, "loewdin_charges_e": {"Mo81": 2.12, "mean of all atoms": 0.04}, "homo_lumo_gap_eV": {"r²SCAN+rVV10": 4.72, "HSE06-D3(BJ)": 6.05}}, "the bound molecule": {"bonded_neighbours_Å": {"Si53": "H77 1.50, Si45 2.35, Si44 2.35, Si50 2.39", "H77": "Si53 1.50", "Mo81": "O82 1.66, F83 1.85, F86 1.85, F84 1.86, F85 1.87"}, "loewdin_charges_e": {"Si53": 0.2, "H77": -0.14, "Mo81": 2.07, "mean of all atoms": 0.04}, "gap_eV": {"r²SCAN+rVV10": 0.02, "HSE06-D3(BJ)": 0.38}, "dipole_e_Å": -0.22}}, "vibrations": {"method": "r²SCAN+rVV10, harmonic, with imaginary wavenumbers written as negative", "moving_atoms": "F4MoO", "zero_point_energy_less_the_reactants_eV": 0.01, "wavenumbers_per_cm": [1058, 699, 691, 625, 592, 312, 293, 287, 252, 231, 218, 153, 98, 81, 54, 47, 32, 11]}, "positions_Å": "Si44 6.71 4.15 13.73; Si45 9.45 6.88 13.72; Si50 5.90 7.69 14.91; Si53 7.59 6.00 14.87; H77 7.88 5.74 16.32; Mo81 9.11 4.40 17.67; O82 9.99 3.46 18.71; F83 9.19 6.07 18.45; F84 10.38 5.02 16.46; F85 8.58 3.21 16.34; F86 7.38 4.26 18.32"}, "reactions": [{"sort": "a swap of its F for the hydrogen of the face's Si–H", "equation": "Si–H* + MoOF₄ → Si–F* + MoHOF₃", "reacting_bonds": {"where_the_path's_search_began": "at a SiH bonded to three Si", "bonds_to_form": ["Si55–F83", "Mo81–H79"], "bonds_to_break": ["Si55–H79"], "bonds_free_to_break_or_stay": ["Mo81–F83"]}, "outcome": "One saddle was found on the path.", "clusters": "A value “on a cluster” is the slab's in HSE06-D3(BJ), plus the named method's less HSE06-D3(BJ)'s on H10F4MoOSi4, which is cut from each structure around the reacting atoms, with H on its 8 cut bonds. A gas is its own cluster. Those runs are the DFT code's, all-electron and scalar-relativistic, with the functionals in x2c-TZVPPall with added diffuse functions, and with no counterpoise correction. CCSD(T) is on restricted Hartree–Fock orbitals, with a frozen core and frozen natural orbitals, in x2c-TZVPPall, and MP2 adds the step to x2c-QZVPPall with diffuse functions, without extrapolating. Whatever the cluster leaves out, such as most of a molecule's binding by dispersion, stays the hybrid's. As a test of the cut, the change from r²SCAN+rVV10 to HSE06-D3(BJ) in the reaction energy differs by 0.02 eV between cluster and slab, or 7% of that value.", "values": [{"quantity": "barrier, from the bound molecule to the highest saddle", "eV": {"r²SCAN+rVV10": 0.9, "HSE06-D3(BJ)": 1.05, "optB88-vdW": 0.82, "rev-vdW-DF2": 0.81}, "agreement": "The slab's 4 methods with dispersion span 0.24 eV, or 27% of r²SCAN+rVV10's value."}, {"quantity": "energy of the highest saddle, from the reactants apart", "eV": {"r²SCAN+rVV10": 0.41, "HSE06-D3(BJ)": 0.5, "optB88-vdW": 0.27, "rev-vdW-DF2": 0.41}, "agreement": "The slab's 4 methods with dispersion agree on the sign, and span 0.23 eV, or 56% of r²SCAN+rVV10's value."}, {"quantity": "reaction energy with all the products on the surface, from the reactants apart", "eV": {"r²SCAN+rVV10": -0.3, "CCSD(T) on a cluster": -0.62, "HSE06-D3(BJ)": -0.44, "optB88-vdW": -0.33, "rev-vdW-DF2": -0.2, "ωB97M-V on a cluster": -0.57}, "agreement": "The slab's 4 methods with dispersion agree on the sign, and span 0.24 eV, or 80% of r²SCAN+rVV10's value."}, {"quantity": "reaction energy with the by-product in the gas, from the reactants apart", "eV": {"r²SCAN+rVV10": 0.21, "HSE06-D3(BJ)": 0.08, "optB88-vdW": 0.17, "rev-vdW-DF2": 0.19, "ωB97M-V on a cluster": 0.0}, "agreement": "The slab's 4 methods with dispersion agree on the sign, and span 0.13 eV, or 62% of r²SCAN+rVV10's value."}, {"quantity": "desorption energy of the by-product, which includes the surface's relaxation afterwards, with no barrier searched for", "eV": {"r²SCAN+rVV10": 0.51, "HSE06-D3(BJ)": 0.53, "optB88-vdW": 0.5, "rev-vdW-DF2": 0.39, "ωB97M-V on a cluster": 0.57}, "agreement": "The slab's 4 methods with dispersion agree on the sign, and span 0.14 eV, or 27% of r²SCAN+rVV10's value."}], "notes": ["CCSD(T) on a cluster gave no energy for the saddle and the leaving gas. A closed shell or a doublet on the cluster can't stand for the slab's spin.", "ωB97M-V on a cluster gave no energy for the saddle. A closed shell or a doublet on the cluster can't stand for the slab's spin."], "states": [{"state": "the path's start", "is": "a minimum", "energy_eV": -0.5, "lengths_Å": {"Si55–F83": 3.38, "Mo81–H79": 3.07, "Si55–H79": 1.49, "Mo81–F83": 1.86}, "bonded_neighbours_Å": {"Si55": "H79 1.49, Si47 2.36, Si42 2.36, Si54 2.40", "H79": "Si55 1.49", "Mo81": "O82 1.66, F86 1.85, F85 1.85, F83 1.86, F84 1.87", "F83": "Mo81 1.86"}, "loewdin_charges_e": {"Si55": 0.17, "H79": -0.06, "Mo81": 2.07, "F83": -0.42, "mean of all atoms": 0.04}, "gap_eV": {"r²SCAN+rVV10": 0.02, "HSE06-D3(BJ)": 0.35}, "dipole_e_Å": -0.23}, {"state": "the saddle", "is": "a saddle", "energy_eV": 0.41, "lengths_Å": {"Si55–F83": 1.93, "Mo81–H79": 1.94, "Si55–H79": 1.6, "Mo81–F83": 2.15}, "angles_deg": {"H79–Si55–F83": 78, "Mo81–F83–Si55": 96, "Si55–H79–Mo81": 119, "F83–Mo81–H79": 67}, "imaginary_wavenumber_per_cm": 68, "bonded_neighbours_Å": {"Si55": "H79 1.60, F83 1.93, Si42 2.35, Si47 2.36, Si54 2.50", "H79": "Si55 1.60, Mo81 1.94", "Mo81": "O82 1.66, F85 1.85, F86 1.87, F84 1.87, F83 2.15, H79 1.94", "F83": "Si55 1.93, Mo81 2.15"}, "loewdin_charges_e": {"Si55": 0.46, "H79": -0.16, "Mo81": 1.94, "F83": -0.53, "mean of all atoms": 0.04}, "moments_muB": {"cell": 0.0, "Mo81": -0.31}, "gap_eV": {"r²SCAN+rVV10": 0.01, "HSE06-D3(BJ)": 0.03}, "dipole_e_Å": -0.38}, {"state": "the path's end", "is": "a minimum", "energy_eV": -0.3, "lengths_Å": {"Si55–F83": 1.65, "Mo81–H79": 1.72, "Si55–H79": 3.05, "Mo81–F83": 2.45}, "bonded_neighbours_Å": {"Si55": "F83 1.65, Si47 2.34, Si42 2.35, Si54 2.41", "H79": "Mo81 1.72", "Mo81": "O82 1.66, H79 1.72, F86 1.85, F84 1.85, F85 1.86, F83 2.45", "F83": "Si55 1.65, Mo81 2.45"}, "loewdin_charges_e": {"Si55": 0.63, "H79": -0.19, "Mo81": 1.9, "F83": -0.48, "mean of all atoms": 0.04}, "gap_eV": {"r²SCAN+rVV10": 0.51, "HSE06-D3(BJ)": 1.22}, "dipole_e_Å": -0.31}, {"state": "the surface after the step", "is": "a minimum", "lengths_Å": {"Si55–F83": 1.61}, "bonded_neighbours_Å": {"Si55": "F83 1.61, Si47 2.35, Si42 2.35, Si54 2.41", "F83": "Si55 1.61"}, "loewdin_charges_e": {"Si55": 0.7, "F83": -0.48, "mean of all atoms": 0.04}, "gap_eV": {"r²SCAN+rVV10": 1.65, "HSE06-D3(BJ)": 2.08}, "band_edges_from_the_vacuum_eV": {"r²SCAN+rVV10": {"highest_filled": -5.43, "lowest_empty": -3.78}, "HSE06-D3(BJ)": {"highest_filled": -5.68, "lowest_empty": -3.6}}, "dipole_e_Å": -0.09}, {"state": "the leaving gas", "is": "a molecule of MoHOF₃", "lengths_Å": {"Mo81–H79": 1.7}, "bonded_neighbours_Å": {"H79": "Mo81 1.70", "Mo81": "O82 1.66, H79 1.70, F86 1.84, F84 1.84, F85 1.85"}, "loewdin_charges_e": {"H79": -0.13, "Mo81": 1.9, "mean of all atoms": 0.03}, "homo_lumo_gap_eV": {"r²SCAN+rVV10": 3.43, "HSE06-D3(BJ)": 4.65}}], "vibrations_at_its_top": {"method": "r²SCAN+rVV10, harmonic, with imaginary wavenumbers written as negative", "moving_atoms": "H2F4MoOSi2", "zero_point_energy_less_the_reactants_eV": -0.01, "wavenumbers_per_cm": [2146, 1664, 1290, 1055, 673, 665, 616, 610, 590, 583, 402, 382, 344, 328, 316, 302, 285, 280, 258, 243, 204, 182, 165, 127, 86, 70, 50, 38, 17, -64]}, "positions_Å": {"the saddle": "Si42 6.84 9.41 13.72; Si47 9.62 12.17 13.71; Si54 10.30 8.73 14.95; Si55 8.53 10.48 14.95; H79 8.40 10.12 16.50; Mo81 7.37 11.30 17.65; O82 7.73 10.20 18.84; F83 7.40 11.91 15.59; F84 5.80 10.54 16.98; F85 6.46 12.72 18.40; F86 8.95 12.30 17.61", "the surface after the step": "Si42 6.86 9.44 13.72; Si47 9.59 12.16 13.72; Si54 10.38 8.65 14.94; Si55 8.67 10.36 14.92; F83 8.26 10.77 16.43"}}, {"sort": "addition of the face's Si–H to its oxo ligand", "equation": "Si–H* + MoOF₄ → Si–(MoOF₄·H)*", "reacting_bonds": {"where_the_path's_search_began": "at a SiH bonded to three Si, with that group's own hydrogen", "bonds_to_form": ["H76–Mo81", "O82–Si52"], "bonds_to_break": ["Si52–H76"]}, "outcome": "One saddle was found on the path. DFT relaxed another start to a lower form of the product than the path's end, and that gives the reaction energy. No way to it was joined.", "doubts": ["Some of these results are doubtful; see the notes after them."], "values": [{"quantity": "barrier, from the bound molecule to the highest saddle", "eV": {"r²SCAN+rVV10": 1.13, "HSE06-D3(BJ)": 1.28, "optB88-vdW": 1.09, "rev-vdW-DF2": 1.05}, "agreement": "The slab's 4 methods with dispersion span 0.23 eV, or 20% of r²SCAN+rVV10's value."}, {"quantity": "energy of the highest saddle, from the reactants apart", "eV": {"r²SCAN+rVV10": 0.64, "HSE06-D3(BJ)": 0.74, "optB88-vdW": 0.54, "rev-vdW-DF2": 0.64}, "agreement": "The slab's 4 methods with dispersion agree on the sign, and span 0.20 eV, or 31% of r²SCAN+rVV10's value."}, {"quantity": "reaction energy with all the products on the surface, from the reactants apart", "eV": {"r²SCAN+rVV10": -0.11, "HSE06-D3(BJ)": -0.12, "optB88-vdW": -0.15, "rev-vdW-DF2": 0.01}, "agreement": "The slab's 4 methods with dispersion lie on both sides of zero, and span 0.16 eV, or 145% of r²SCAN+rVV10's value."}], "notes": ["Where two minima follow each other on the path, the saddle between them wasn't located. They can differ in conformation or in bonding.", "HSE06-D3(BJ)'s values are less sure, since the program warned of the path's start and the saddle (gap may close, dispersion reference change)."], "states": [{"state": "the saddle", "is": "a saddle", "energy_eV": 0.64, "lengths_Å": {"H76–Mo81": 1.89, "O82–Si52": 2.04, "Si52–H76": 1.62}, "angles_deg": {"Si52–H76–Mo81": 112, "H76–Si52–O82": 73}, "imaginary_wavenumber_per_cm": 164, "bonded_neighbours_Å": {"Si52": "H76 1.62, O82 2.04, Si44 2.35, Si49 2.43, Si43 2.43", "H76": "Si52 1.62, Mo81 1.89", "Mo81": "O82 1.74, F84 1.84, F85 1.86, F86 1.87, F83 1.90, H76 1.89", "O82": "Mo81 1.74, Si52 2.04"}, "loewdin_charges_e": {"Si52": 0.39, "H76": -0.09, "Mo81": 2.0, "O82": -0.51, "mean of all atoms": 0.04}, "gap_eV": {"r²SCAN+rVV10": 0.54, "HSE06-D3(BJ)": 0.9}, "dipole_e_Å": -0.43}, {"state": "the products together on the surface", "bonded_neighbours_Å": {"Si52": "O82 1.69, Si43 2.36, Si44 2.36, Si49 2.40", "H76": "Mo81 1.67", "Mo81": "H76 1.67, O82 1.84, F84 1.85, F86 1.85, F83 1.89, F85 1.89", "O82": "Si52 1.69, Mo81 1.84"}, "loewdin_charges_e": {"Si52": 0.56, "H76": -0.03, "Mo81": 1.92, "O82": -0.61, "mean of all atoms": 0.04}, "gap_eV": {"r²SCAN+rVV10": 0.42, "HSE06-D3(BJ)": 0.88}, "dipole_e_Å": -0.25}], "notes_on_the_results": {"doubts": ["The single point of the path's start has a force of 0.10 eV/Å, where the run that made its structure had 0.03."]}}, {"sort": "scission of its Mo–F bond", "equation": "MoOF₄ → MoOF₃* + F*, opening one of the face's Si–Si bonds", "reacting_bonds": {"where_the_path's_search_began": "with the molecule's Mo brought to a SiH bonded to three Si, and its F to a SiH bonded to three Si, across the bond between those", "bonds_to_form": ["Mo81–Si49", "F83–Si52"], "bonds_to_break": ["Mo81–F83", "Si49–Si52"]}, "outcome": "Two saddles were found on the path.", "doubts": ["Some of these results are doubtful; see the notes after them."], "values": [{"quantity": "barrier, from the bound molecule to the highest saddle", "eV": {"r²SCAN+rVV10": 1.17, "HSE06-D3(BJ)": 1.04, "optB88-vdW": 1.22, "rev-vdW-DF2": 1.24}, "agreement": "The slab's 4 methods with dispersion span 0.20 eV, or 17% of r²SCAN+rVV10's value."}, {"quantity": "energy of the highest saddle, from the reactants apart", "eV": {"r²SCAN+rVV10": 0.68, "HSE06-D3(BJ)": 0.49, "optB88-vdW": 0.67, "rev-vdW-DF2": 0.83}, "agreement": "The slab's 4 methods with dispersion agree on the sign, and span 0.34 eV, or 50% of r²SCAN+rVV10's value."}, {"quantity": "reaction energy with all the products on the surface, from the reactants apart", "eV": {"r²SCAN+rVV10": -0.41, "HSE06-D3(BJ)": -0.61, "optB88-vdW": -0.53, "rev-vdW-DF2": -0.33}, "agreement": "The slab's 4 methods with dispersion agree on the sign, and span 0.28 eV, or 68% of r²SCAN+rVV10's value."}], "notes": ["HSE06-D3(BJ)'s values are less sure, since the program warned of saddle 1 and saddle 2 (dispersion reference change)."], "states": [{"state": "saddle 1", "is": "a saddle", "energy_eV": 0.68, "lengths_Å": {"Mo81–Si49": 3.63, "F83–Si52": 1.77, "Mo81–F83": 2.13, "Si49–Si52": 2.77}, "angles_deg": {"F83–Mo81–Si49": 54, "Si52–Si49–Mo81": 66, "Mo81–F83–Si52": 131, "Si49–Si52–F83": 77}, "imaginary_wavenumber_per_cm": 173, "bonded_neighbours_Å": {"Si49": "H73 1.50, Si41 2.33, Si48 2.35, Si52 2.77", "Si52": "H76 1.51, F83 1.77, Si43 2.34, Si44 2.43, Si49 2.77", "Mo81": "O82 1.65, F85 1.86, F84 1.88, F86 1.92, F83 2.13", "F83": "Si52 1.77, Mo81 2.13"}, "loewdin_charges_e": {"Si49": 0.2, "Si52": 0.52, "Mo81": 1.89, "F83": -0.46, "mean of all atoms": 0.04}, "moments_muB": {"cell": 0.0, "Mo81": 0.75, "Si49": -0.25}, "gap_eV": {"r²SCAN+rVV10": 0.15, "HSE06-D3(BJ)": 0.76}, "dipole_e_Å": -0.61}, {"state": "the path's end", "is": "a minimum", "energy_eV": -0.41, "lengths_Å": {"Mo81–Si49": 2.6, "F83–Si52": 1.62, "Mo81–F83": 3.22, "Si49–Si52": 4.23}, "bonded_neighbours_Å": {"Si49": "H73 1.50, Si48 2.35, Si41 2.35, Mo81 2.60", "Si52": "H76 1.49, F83 1.62, Si44 2.34, Si43 2.35", "Mo81": "O82 1.66, F86 1.85, F85 1.85, F84 1.87, Si49 2.60", "F83": "Si52 1.62"}, "loewdin_charges_e": {"Si49": 0.06, "Si52": 0.8, "Mo81": 1.82, "F83": -0.48, "mean of all atoms": 0.04}, "gap_eV": {"r²SCAN+rVV10": 0.38, "HSE06-D3(BJ)": 1.11}, "dipole_e_Å": -0.21}], "notes_on_the_results": {"doubts": ["Another proposed path, which might be lower, came to nothing in DFT. The path has a hump, at which no saddle was found.", "The total spin changes between saddle 1 and intermediate 1. The crossing between the spin states wasn't calculated, and may lie higher or slow the step.", "The total spin changes between intermediate 1 and saddle 2. The crossing between the spin states wasn't calculated, and may lie higher or slow the step.", "The single point of saddle 1 has a force of 0.20 eV/Å, where the run that made its structure had 0.01."]}}, {"sort": "a reaction in which the face's Si–H bond parts", "equation": "MoOF₄ → MoOF₄*, with new covalent bonds, with further changes of bonds", "outcome": "DFT joined no sound path from the reactants to the product. A further search near the proposed top found a saddle.", "doubts": ["Some of these results are doubtful; see the notes after them."], "values": [{"quantity": "barrier, from the bound molecule to the highest saddle", "eV": {"r²SCAN+rVV10": 1.3, "HSE06-D3(BJ)": 1.27, "optB88-vdW": 1.28, "rev-vdW-DF2": 1.29}, "agreement": "The slab's 4 methods with dispersion span 0.03 eV, or 2% of r²SCAN+rVV10's value."}, {"quantity": "energy of the highest saddle, from the reactants apart", "eV": {"r²SCAN+rVV10": 0.81, "HSE06-D3(BJ)": 0.73, "optB88-vdW": 0.72, "rev-vdW-DF2": 0.89}, "agreement": "The slab's 4 methods with dispersion agree on the sign, and span 0.17 eV, or 21% of r²SCAN+rVV10's value."}, {"quantity": "reaction energy with all the products on the surface, from the reactants apart", "eV": {"r²SCAN+rVV10": -1.05, "HSE06-D3(BJ)": -1.58, "optB88-vdW": -0.76, "rev-vdW-DF2": -0.47}, "agreement": "The slab's 4 methods with dispersion agree on the sign, and span 1.11 eV, or 106% of r²SCAN+rVV10's value."}], "notes": ["HSE06-D3(BJ)'s values are less sure, since the program warned of the path's start (gap may close)."], "states": [{"state": "the saddle", "lengths_Å": {"O82–Si54": 1.84, "F83–Si54": 2.71, "Si54–H78": 1.5, "Si54–Si55": 2.39}, "imaginary_wavenumber_per_cm": 25, "bonded_neighbours_Å": {"Si54": "H78 1.50, O82 1.84, Si55 2.39, Si46 2.53, Si45 2.60", "Si55": "H79 1.49, Si47 2.35, Si42 2.36, Si54 2.39", "H78": "Si54 1.50", "O82": "Mo81 1.78, Si54 1.84", "F83": "Mo81 1.95"}, "loewdin_charges_e": {"Si54": 0.49, "Si55": 0.14, "H78": -0.09, "O82": -0.58, "F83": -0.52, "mean of all atoms": 0.04}, "moments_muB": {"cell": 1.0, "Mo81": 0.82}, "gap_eV": {"r²SCAN+rVV10": 0.0, "HSE06-D3(BJ)": 0.0}, "dipole_e_Å": -0.53}, {"state": "the path's end", "is": "a minimum", "energy_eV": -1.05, "lengths_Å": {"O82–Si54": 1.65, "F83–Si54": 1.69, "Si54–H78": 3.11, "Si54–Si55": 4.0}, "bonded_neighbours_Å": {"Si54": "O82 1.65, F83 1.69, Si45 2.34, Si46 2.34", "Si55": "H78 1.49, H79 1.49, Si47 2.35, Si42 2.35", "H78": "Si55 1.49", "O82": "Si54 1.65, Mo81 1.92", "F83": "Si54 1.69, Mo81 2.32"}, "loewdin_charges_e": {"Si54": 1.05, "Si55": 0.26, "H78": -0.04, "O82": -0.72, "F83": -0.47, "mean of all atoms": 0.04}, "moments_muB": {"cell": -2.0, "Mo81": -1.59, "F85": -0.13}, "gap_eV": {"r²SCAN+rVV10": 1.3, "HSE06-D3(BJ)": 2.14}, "dipole_e_Å": -0.53, "other_bonds_since_the_reactants": "Si55–H78 formed, and Mo81–F83 parted"}], "notes_on_the_results": {"doubts": ["Its saddle is that of one stage of the reaction, and wasn't joined to the reactants and the product, so a higher one may lie on the way.", "By the path's end, Si55–H78 formed, and Mo81–F83 parted too. The energies include that.", "A lower electronic state turned up at the path's end, and was relaxed there. The path itself was followed in a higher one.", "The total spin changes between the saddle and the path's end. The crossing between the spin states wasn't calculated, and may lie higher or slow the step.", "The single point of the path's start has a force of 0.13 eV/Å, where the run that made its structure had 0.01.", "The single point of the saddle, whose energy is the one used, lies 0.30 eV below the run that made its structure, so the two are probably in different electronic states."]}}], "other_sorts_that_were_searched": [{"sort": "exchange of its F with the face's Si–H", "equation": "Si–H* + MoOF₄ → Si–MoOF₃* + HF", "outcome": "The potential ranked it behind those above, so DFT didn't follow it."}], "rates": {"about": "Rates are by transition-state theory, from each named method's energies on r²SCAN+rVV10's structures, with a value for each temperature. The spread is the range of the methods' logarithms. rev-vdW-DF2 and optB88-vdW are close kin, so their agreement shows little. Gases are ideal, with their translation, rigid rotation, symmetry number and spin. Calculated vibrations are r²SCAN+rVV10's harmonic ones, of the whole molecule and of the surface's light atoms that it engages. A small imaginary one counts as real, and any under 50 cm⁻¹ is raised to that. Estimated vibrations come from a rule of ours, which turns a gas's rigid motions into soft vibrations and is fitted to calculated ones, so their prefactors are only typical ones. On 919 calculated states, most of them outside that fit, it misses the free energy's thermal part by 12% on average (about 13-fold in a rate at 280 °C), and by far more with bulky ligands, so it's shifted to match a like calculated state where there is one. Every site is taken to cover 0.2 nm², to match the calculated one, to ignore its neighbours and to trap each molecule that strikes it while it's empty. Desorption follows from that by detailed balance. “At once” marks a constant over kT/h, about 10¹³ s⁻¹, where this theory fails and no spread is given. A reaction's rate is how fast an unreacted site is converted for good, if that were its only reaction. A product can fall back until its by-product leaves, or until a further step uses it up, which is assumed to take a second. Only the time that a site spends unreacted is counted, so a rate can exceed that step's. The rate includes the wait for a molecule, so it can't exceed the collisions, and methods that all reach that limit may still differ on the barrier. Tunnelling, other conformers and a weakly bound molecule's free gliding are left out, so the spread isn't the whole error. These are single steps on an ideal face, and not rates of growth.", "celsius": [150, 250, 350, 450], "gas_pressure_Pa": 10, "log10_collisions_with_a_site_per_second": [4.3, 4.2, 4.2, 4.2], "the_whole_molecule": {"vibrations": "calculated", "entropy_of_adsorption_J_per_mol_K_at_250_C_and_1_bar": -158, "desorption": {"log10_prefactor_per_second_at_250_C": 16.2, "arrhenius_activation_energy_eV_at_250_C": {"r²SCAN+rVV10": 0.39, "optB88-vdW": 0.45, "HSE06-D3(BJ)": 0.44}, "log10_rate_constant_per_second": {"r²SCAN+rVV10": [11.6, 12.5, 13.1, "at once"], "rev-vdW-DF2": [12.7, "at once", "at once", "at once"], "optB88-vdW": [10.9, 11.9, 12.6, 13.1], "HSE06-D3(BJ)": [11.0, 12.0, 12.7, 13.1], "spread": [1.8, null, null, null]}}, "log10_share_of_sites_taken_if_it_did_not_react": {"r²SCAN+rVV10": [-7.3, -8.3, -8.9, -9.3], "rev-vdW-DF2": [-8.4, -9.1, -9.6, -10.0], "optB88-vdW": [-6.6, -7.7, -8.4, -8.9], "HSE06-D3(BJ)": [-6.7, -7.8, -8.5, -9.0], "spread": [1.8, 1.4, 1.2, 1.1]}}, "reactions": [{"equation": "Si–H* + MoOF₄ → Si–F* + MoHOF₃", "vibrations": "calculated", "over_its_transition_state_from_the_bound_molecule": {"log10_prefactor_per_second_at_250_C": 12.6, "arrhenius_activation_energy_eV_at_250_C": {"r²SCAN+rVV10": 0.89, "rev-vdW-DF2": 0.8, "optB88-vdW": 0.81, "HSE06-D3(BJ)": 1.04}, "log10_rate_constant_per_second": {"r²SCAN+rVV10": [2.0, 4.0, 5.4, 6.4], "rev-vdW-DF2": [3.1, 4.9, 6.1, 7.0], "optB88-vdW": [3.0, 4.8, 6.1, 7.0], "HSE06-D3(BJ)": [0.3, 2.6, 4.2, 5.4], "spread": [2.8, 2.3, 1.9, 1.6]}}, "log10_reverse_rate_constant_per_second": {"r²SCAN+rVV10": [4.3, 5.9, 7.0, 7.7], "rev-vdW-DF2": [5.4, 6.8, 7.7, 8.4], "optB88-vdW": [5.6, 6.9, 7.8, 8.5], "HSE06-D3(BJ)": [1.5, 3.6, 5.0, 6.1], "spread": [4.1, 3.3, 2.8, 2.4]}, "desorption_of_its_by_product": {"log10_prefactor_per_second_at_250_C": 16.9, "arrhenius_activation_energy_eV_at_250_C": {"r²SCAN+rVV10": 0.4, "HSE06-D3(BJ)": 0.42}, "log10_rate_constant_per_second": {"r²SCAN+rVV10": [12.0, 13.0, "at once", "at once"], "rev-vdW-DF2": ["at once", "at once", "at once", "at once"], "optB88-vdW": [12.1, "at once", "at once", "at once"], "HSE06-D3(BJ)": [11.8, 12.8, "at once", "at once"]}}, "log10_chance_that_a_colliding_molecule_reacts_before_it_leaves": {"r²SCAN+rVV10": [-9.6, -8.5, -7.7, -7.1], "rev-vdW-DF2": [-9.6, -8.5, -7.7, -7.1], "optB88-vdW": [-7.9, -7.1, -6.5, -6.1], "HSE06-D3(BJ)": [-10.7, -9.4, -8.4, -7.7], "spread": [2.8, 2.3, 1.9, 1.6]}, "log10_rate_per_site_per_second_if_it_were_the_only_reaction": {"r²SCAN+rVV10": [-5.3, -4.2, -3.5, -2.9], "rev-vdW-DF2": [-5.3, -4.2, -3.5, -2.9], "optB88-vdW": [-3.7, -2.9, -2.4, -1.9], "HSE06-D3(BJ)": [-6.4, -5.2, -4.3, -3.6], "spread": [2.7, 2.3, 1.9, 1.7]}}, {"equation": "Si–H* + MoOF₄ → Si–(MoOF₄·H)*", "note": "By r²SCAN+rVV10 at 150 °C its product mostly falls back, so its rate rests on the assumed further step, and would be higher if that is quicker.", "vibrations": "calculated and estimated", "over_its_transition_state_from_the_bound_molecule": {"log10_prefactor_per_second_at_250_C": 12.6, "log10_rate_constant_per_second": {"r²SCAN+rVV10": [-0.1, 2.4, 4.0, 5.2], "rev-vdW-DF2": [1.0, 3.2, 4.7, 5.8], "optB88-vdW": [0.4, 2.8, 4.4, 5.5], "HSE06-D3(BJ)": [-1.8, 0.9, 2.8, 4.2], "spread": [2.8, 2.3, 1.9, 1.6]}}, "log10_rate_per_site_per_second_if_it_were_the_only_reaction": {"r²SCAN+rVV10": [-13.0, -13.0, -13.0, -13.0], "rev-vdW-DF2": [-14.4, -14.2, -14.0, -13.9], "optB88-vdW": [-12.5, -12.7, -12.7, -12.8], "HSE06-D3(BJ)": [-12.8, -12.9, -13.0, -13.0], "spread": [1.9, 1.5, 1.3, 1.1]}}, {"equation": "MoOF₄ → MoOF₃* + F*, opening one of the face's Si–Si bonds", "note": "By r²SCAN+rVV10 at 250 °C its product mostly falls back, so its rate rests on the assumed further step, and would be higher if that is quicker.", "vibrations": "calculated and estimated", "over_its_transition_state_from_the_bound_molecule": {"log10_prefactor_per_second_at_250_C": 12.6, "log10_rate_constant_per_second": {"r²SCAN+rVV10": [-1.2, 1.5, 3.2, 4.5], "rev-vdW-DF2": [-2.0, 0.8, 2.7, 4.1], "optB88-vdW": [-1.8, 1.0, 2.9, 4.2], "HSE06-D3(BJ)": [0.4, 2.7, 4.3, 5.5], "spread": [2.4, 1.9, 1.6, 1.4]}}, "log10_rate_per_site_per_second_if_it_were_the_only_reaction": {"r²SCAN+rVV10": [-8.7, -9.1, -9.6, -10.1], "rev-vdW-DF2": [-10.4, -9.8, -10.3, -10.6], "optB88-vdW": [-8.4, -7.9, -8.6, -9.2], "HSE06-D3(BJ)": [-6.4, -7.1, -8.0, -8.7], "spread": [4.0, 2.7, 2.3, 1.9]}}, {"equation": "MoOF₄ → MoOF₄*, with new covalent bonds, with further changes of bonds", "vibrations": "calculated and estimated", "over_its_transition_state_from_the_bound_molecule": {"log10_prefactor_per_second_at_250_C": 12.9, "log10_rate_constant_per_second": {"r²SCAN+rVV10": [-2.4, 0.5, 2.5, 3.9], "rev-vdW-DF2": [-2.3, 0.6, 2.6, 4.0], "optB88-vdW": [-2.1, 0.8, 2.7, 4.1], "HSE06-D3(BJ)": [-2.1, 0.8, 2.7, 4.2], "spread": [0.3, 0.3, 0.2, 0.3]}}, "log10_rate_per_site_per_second_if_it_were_the_only_reaction": {"r²SCAN+rVV10": [-9.8, -7.8, -6.4, -5.6], "rev-vdW-DF2": [-10.7, -8.7, -8.6, -9.1], "optB88-vdW": [-8.7, -7.0, -6.4, -7.1], "HSE06-D3(BJ)": [-8.8, -7.0, -5.7, -4.8], "spread": [2.0, 1.7, 2.9, 4.3]}}]}, "notes_on_the_results": {"doubts": ["In r²SCAN+rVV10 the bound molecule closes the slab's gap, so part of an electron has probably moved between them, and the binding may depend more than usual on the cell and the functional.", "D3's coefficients for Mo switch near these structures, by a step of about 0.08 eV for each such atom, so HSE06-D3(BJ)'s values are less sure."]}, "run_times": ["placing of the adsorbate's starts, by geometry alone: 2 s on 4 vCPUs (Intel Xeon).", "relaxations with a learned potential, and not DFT, 2 runs (86 atoms): 1 to 25 s each on one shared H100.", "anneals by molecular dynamics, and relaxations with a learned potential, and not DFT, 5 runs (80 to 86 atoms): 41 to 57 s each on one shared H100.", "search for poses with the learned potential PET-MAD-S 1.6.0 and D3 (86 atoms): 887 s on 16 vCPUs (AMD EPYC).", "r²SCAN+rVV10 relaxation, with the learned potential PET-MAD choosing the steps, 15 runs (80 to 86 atoms): 36 to 729 s each on 16 vCPUs (AMD EPYC, Intel Xeon).", "r²SCAN+rVV10 single point, with a search for lower electronic states, 38 runs (80 to 86 atoms): 51 to 1,701 s each on 16 vCPUs (AMD EPYC, Intel Xeon).", "r²SCAN+rVV10 relaxation of a molecule in the DFT code, with the learned potential PET-MAD choosing the steps, 2 runs (6 atoms): 30 to 46 s each on 8 vCPUs (AMD EPYC, Intel Xeon).", "r²SCAN+rVV10 single point of a molecule in the DFT code, with a search for lower electronic states, 2 runs (6 atoms): 47 to 88 s each on 8 vCPUs (AMD EPYC, Intel Xeon).", "search for the step's paths with the learned potential PET-MAD and D3(BJ), 4 runs (86 atoms): 993 to 3,054 s each on 32 vCPUs (AMD EPYC).", "first guesses at the step's saddles with the learned potential PET-MAD and D3(BJ), 4 runs (86 atoms): 158 to 213 s each on 16 vCPUs (Intel Xeon).", "searches for saddles and their ends with a learned potential, and not DFT, 12 runs (86 atoms): 18 to 362 s each on one shared H100.", "turning groups about their bonds, with no energies, 4 runs: 2 s each on 4 vCPUs (AMD EPYC, Intel Xeon).", "checks of the proposed structures with the learned potential PET-MAD and D3(BJ), 4 runs (86 atoms): 163 to 475 s each on 8 vCPUs (AMD EPYC, Intel Xeon).", "r²SCAN+rVV10 search for saddles and their ends in the DFT code, with the learned potential PET-MAD choosing the steps, 7 runs (86 atoms): 671 to 13,988 s each on 32 vCPUs (AMD EPYC, Intel Xeon).", "rev-vdW-DF2 single point of a molecule in the DFT code, with a search for lower electronic states, 2 runs (6 atoms): 29 to 41 s each on 8 vCPUs (AMD EPYC, Intel Xeon).", "optB88-vdW single point of a molecule in the DFT code, with a search for lower electronic states, 2 runs (6 atoms): 25 to 39 s each on 8 vCPUs (AMD EPYC, Intel Xeon).", "HSE06-D3(BJ) single point of a molecule in the DFT code, with a search for lower electronic states, 2 runs (6 atoms): 33 to 52 s each on 8 vCPUs (AMD EPYC, Intel Xeon).", "rev-vdW-DF2 single point, with a search for lower electronic states, 4 runs (80 to 86 atoms): 44 to 498 s each on 16 vCPUs (AMD EPYC, Intel Xeon).", "optB88-vdW single point, with a search for lower electronic states, 4 runs (80 to 86 atoms): 38 to 183 s each on 16 vCPUs (AMD EPYC, Intel Xeon).", "HSE06-D3(BJ) single point, with a search for lower electronic states (80 atoms): 14 s on one H200.", "rev-vdW-DF2 single points on 4 structures in the DFT code, with a search for lower electronic states, 2 runs (86 atoms): 287 to 692 s each on 16 vCPUs (AMD EPYC, Intel Xeon).", "optB88-vdW single points on 4 structures in the DFT code, with a search for lower electronic states, 2 runs (86 atoms): 311 to 1,226 s each on 16 vCPUs (AMD EPYC, Intel Xeon).", "HSE06-D3(BJ) single points on 4 structures in the DFT code, with a search for lower electronic states, 2 runs (86 atoms): 1,938 to 4,334 s each on 16 vCPUs (AMD EPYC, Intel Xeon).", "r²SCAN+rVV10 search for saddles and their ends in the DFT code, with the learned potential PET-MAD choosing the steps, 2 runs (86 atoms): 2,670 to 9,591 s each on 16 vCPUs (AMD EPYC, Intel Xeon).", "rev-vdW-DF2 single points on 3 structures in the DFT code, with a search for lower electronic states, 2 runs (86 atoms): 255 to 401 s each on 16 vCPUs (AMD EPYC, Intel Xeon).", "optB88-vdW single points on 3 structures in the DFT code, with a search for lower electronic states, 2 runs (86 atoms): 330 to 331 s each on 16 vCPUs (AMD EPYC).", "HSE06-D3(BJ) single points on 3 structures in the DFT code, with a search for lower electronic states, 2 runs (86 atoms): 2,319 to 3,998 s each on 16 vCPUs (AMD EPYC, Intel Xeon).", "r²SCAN+rVV10 search near a path's top in the DFT code, with the learned potential PET-MAD choosing the steps (86 atoms): 10,056 s on 16 vCPUs (Intel Xeon).", "HSE06-D3(BJ) single point, with a search for lower electronic states, 3 runs (86 atoms): 570 to 725 s each on 16 vCPUs (Intel Xeon).", "r²SCAN+rVV10 force constants by finite differences in the DFT code, 9 runs (80 to 86 atoms): 151 to 1,707 s each on 16 vCPUs (AMD EPYC, Intel Xeon).", "r²SCAN+rVV10 force constants by finite differences in the DFT code, 2 runs (6 atoms): 200 to 301 s each on 8 vCPUs (AMD EPYC, Intel Xeon).", "single points of a molecule or a capped cluster in HSE06-D3(BJ), ωB97M-V, r²SCAN+rVV10, in a triple-zeta basis, in the DFT code, 6 runs (6 to 20 atoms): 9 to 46 s each on 8 vCPUs (AMD EPYC).", "CCSD(T) of a molecule or a capped cluster in a triple-zeta basis, with MP2 in a quadruple-zeta one, in the DFT code, 3 runs (6 to 14 atoms): 44 to 55 s each on 8 vCPUs (AMD EPYC).", "CCSD(T) of a molecule or a capped cluster in a triple-zeta basis, with MP2 in a quadruple-zeta one, in the DFT code (6 atoms): 59 s on 16 vCPUs (Intel Xeon).", "CCSD(T) of a molecule or a capped cluster in a triple-zeta basis, with MP2 in a quadruple-zeta one, in the DFT code, 2 runs (20 atoms): 71 to 175 s each on 32 vCPUs (AMD EPYC, Intel Xeon)."]}